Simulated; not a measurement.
{"material": "amorphous Al₀.₉Ti₀.₁O₁.₅₅ on monolayer WS₂", "family": "amorphous insulators on monolayer channels", "design": {"channel": "WS2", "host": "Al", "guest": "Ti", "share": 0.1, "nitrogen": 0}, "what": "band alignment of amorphous Al₀.₉Ti₀.₁O₁.₅₅ and monolayer WS₂, as the mean of 11 stacks", "method": "A stack is periodic, with one perfect trigonal prismatic sheet of 12 formula units between the two faces of a film of the insulator. The film was melted and quenched alone by the learned potential PET-MAD, with every mass set to 25 u, and four hydrogens on each face, which extra anions balance (two H₂O in an oxide). Restraints kept it within 21 Å, the anions apart, and each hydrogen on an anion near its face. That potential, with D3's dispersion, laid the sheet on the film and set the stack's height. Then r²SCAN+rVV10 relaxed its atoms for up to about eight steps at Γ, and r²SCAN at one other k-point lined up the sheet and the film's middle by the potentials at their atoms. The insulator's edges are medians over 6 cells of the glass alone, which PET-MAD quenched and r²SCAN relaxed. They are from PBE0 with 1/ε∞ of exact exchange, in one snapshot of PET-MAD's zero-point and 300 K vibrations. The sheet is cut from the 2H crystal, as r²SCAN+rVV10 relaxes that. Its edges are the free sheet's in HSE06, each moved as spin–orbit coupling moves r²SCAN's. The code is our DFT code, but for the crystal, the spin–orbit shifts and the glass's ε∞, which are VASP's. VASP is version 6.6.1, in our patched build r9 for the channel, and our patched build r10 for the permittivity. Stacks and cells of the glass are tested by their structures, with limits of our own, and those that fail are left out of the means. A stack fails if its film flew apart in the melt, if its film is polarised, if it holds a molecule of N₂, or if it partly crystallised. A cell of the glass fails for either of the last two reasons, and also counts as partly crystallised if neighbouring cations' bond-order vectors q₆ overlap by over 0.5 on average. One with a bond between two anions is also run in r²SCAN on 2×2×2 k-points, and fails unless it has a gap of at least 0.5 eV there. Any that fail several tests are counted under only one. The method's own check against measurements was made without these tests. A film counts as polarised if its ions' formal charges, such as −2 for O, add up to a dipole of over 15 e Å, or if its potential varies by over 1 eV with depth. That potential is r²SCAN's at the atoms, less the bulk glass's, averaged over each of six layers 3 Å deep, and without the part that the two surfaces share in the median of this design's films. In 2 of the 6 cells of the glass that count, the conduction edge passes over a different number of empty levels in the snapshot than at rest, so its shift with the vibrations is partly a change of level. PET-MAD gives forces in two ways, as the gradient of its energy and by a quicker direct prediction, which needn't agree with it. The glass alone was quenched with the gradient. The stacks, and the glasses in the method's own check against measurements, were quenched with the direct forces. The optical permittivity is from r²SCAN in VASP.", "check_against_measurements": {"summary": "This method failed its check, against 20 barriers for holes by photoemission on MoS₂ and WS₂ of one or more layers. A change of insulator was 1.31 eV off (root mean square), where 0.5 was allowed and predicting no change gives 1.28. The values were 1.0 eV off, and the worst, one each of TiO₂ and ZnO, 2.5 eV. Three changes of channel on silica were 0.95 eV off, against 0.57. Six conduction edges by internal photoemission were from 0.4 eV too low to 1.4 eV too high. These figures are from before hydrogen was tethered to the anions in the melt. The channel's gap, which the barrier for electrons subtracts, is unchecked, as are the density, the permittivity and the bonds.", "properties": {}}, "caveats": ["A stack has a gap if r²SCAN gives it over 0.3 eV at its one k-point. The others are averaged in, and the mean is unsound if they are the majority.", "By our own rule, a cell is partly crystallised if its cations' strongest Bragg peak is over half a perfect crystal's. Glassy ones have 0.15 to 0.4 of it, and some lie between.", "The hybrid's gaps of these glasses can miss those of real films by about 2 eV either way. Silica's is 9.9 eV against a measured 8.9 (Afanas'ev and Stesmans, 2000).", "The quick quench leaves defects in some films, such as molecules of water, or silicon with under four anions."], "caution": "Some of these results are doubtful; see the notes after them.", "against_photoemission": "This very pair wasn't compared. In the check's Al₂O₃ on monolayer WS₂, the barrier for holes is 0.32 eV above one group's measured value. This design may miss by another amount.", "percent_of_stacks_with_a_gap": 100.0, "channel_gap_ev": 2.09, "values": {"electron_barrier_ev": 1.625, "hole_barrier_ev": 3.157, "insulator_gap_ev": 6.872, "density_g_cm3": 2.996, "optical_permittivity": 2.856}, "standard_errors_of_sampling": {"electron_barrier_ev": 0.174, "hole_barrier_ev": 0.144, "insulator_gap_ev": 0.159, "density_g_cm3": 0.04, "optical_permittivity": 0.038}, "standard_deviation_between_stacks_ev": 0.428, "with_the_glass_edges_from": {"r2scan": {"electron_barrier_ev": 0.362, "hole_barrier_ev": 1.399}, "hse06": {"electron_barrier_ev": 0.891, "hole_barrier_ev": 2.242}, "dielectric_dependent_pbe0_at_rest": {"electron_barrier_ev": 1.664, "hole_barrier_ev": 3.336}}, "tests_of_the_structures": {"stacks": {"calculated": 16, "passed": 11, "polarised": 5}, "cells_of_the_glass": {"calculated": 6, "passed": 6}}, "estimate_for_four_sheets": {"how": "No such stack was calculated. Four free sheets' edges are placed by the potentials at their outermost sheet's atoms, in the monolayer's line-up. They are from a 6×6 k-mesh, which can widen the gap by about 0.1 eV.", "electron_barrier_ev": 1.66, "hole_barrier_ev": 3.538, "channel_gap_ev": 1.674}, "definitions": "The barrier for holes is the channel's valence edge less the insulator's, and that for electrons is the insulator's conduction edge less the channel's. By our own rule, the glass's valence edge passes over one filled level for every 20 anions, which in oxides usually puts it 0.2 to 0.7 eV under the highest, and with nitrogen can put it further. Its conduction edge passes over up to as many empty levels that are spread over fewer than ten atoms.", "notes_on_the_results": {"caveats": ["The barriers rest on the dipoles of the film's faces, which the potential and the assumed amount of hydrogen set, and the standard errors leave that out. The potential feels no long-range field, and nothing keeps a film unpolarised. So a stack's barriers are for the film's middle, between faces whose own can differ by up to 1 eV in the stacks that count. An insulator that is grown on a sheet may meet it quite differently, and its screening of the sheet's gap isn't included."]}, "run_times": ["r²SCAN and HSE06 on the channel in our DFT code, 2 runs (3 to 12 atoms): 22 to 28 s each on 16 vCPUs (AMD EPYC, Intel Xeon).", "melt and quench of the film with PET-MAD, 16 runs (142 atoms): 2,288 to 2,883 s each on 4 vCPUs (AMD EPYC).", "relaxation of the sheet on the film with PET-MAD and D3, 16 runs (178 atoms): 428 to 734 s each on 4 vCPUs (AMD EPYC).", "r²SCAN+rVV10 relaxation of the stack in our DFT code, 16 runs (178 atoms): 55 to 167 s each on 16 vCPUs (AMD EPYC, Intel Xeon).", "melt, quench and vibrations of the glass with PET-MAD, on its energy's gradient, 6 runs (125 atoms): 5,654 to 5,824 s each on 4 vCPUs (AMD EPYC).", "r²SCAN relaxation of the glass in our DFT code, 6 runs (125 atoms): 121 to 263 s each on 16 vCPUs (AMD EPYC, Intel Xeon).", "levels of the glass in our DFT code, once with HSE06 and twice with dielectric-dependent PBE0, 6 runs (125 atoms): 168 to 220 s each on 16 vCPUs (AMD EPYC)."]}